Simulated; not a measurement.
{"material": "amorphous Hf₀.₉Ta₀.₁O₁.₄₉N₀.₃₇ on GaN", "family": "amorphous insulators on GaN and silicon carbide", "design": {"channel": "GaN", "host": "Hf", "guest": "Ta", "share": 0.1, "nitrogen": 0.2}, "what": "one periodic stack of amorphous Hf₀.₉Ta₀.₁O₁.₄₉N₀.₃₇ and GaN(0001), with two interfaces", "formula": "Ga120Hf34Ta4H18N136O63", "method": "Quenched from the melt with the learned potential PET-MAD, and partly relaxed in r²SCAN with the channel's inner planes held. The barriers use this stack's line-up, HSE06 edges for the channel, and dielectric-dependent PBE0 edges for the vibrating glass. The channel is two mirrored halves, whose backs are capped with hydrogen and face each other across a gap.", "check_against_measurements": {"summary": "Barriers for holes were compared with 18 photoemission values from three groups, mostly of simple oxides on GaN. A change of insulator within one group's values was 0.63 eV off, against 1.03 eV for predicting no change, but among the metal oxides alone it was hardly better than predicting no change. Barriers for electrons failed the same check (1.6 eV off, no better than no change), and oxynitrides, the interface's own dipole and the other properties are unchecked.", "properties": {"barrier for holes": {"bar": "missed, with an error in a change of 0.63 eV, where 0.5 was allowed and predicting no change gives 1.03", "least_change_taken_as_resolved": "0.65 eV"}}, "failed": {"barrier for electrons": "an error in a change of 1.63 eV, against a bar of 0.50 and 1.60 for predicting no change"}}, "known_limit": "Against 12 measured cases on GaN and SiC, ten of this method's conduction edges were within about 0.8 eV, as often high as low. MgO's was about 3 eV too low, and that of an oxide of Al and Ti 1.5 eV too high. So a change in the barrier for electrons between insulators was no better than predicting none.", "caveats": ["By our own rule, a cell is partly crystallised if its cations' strongest Bragg peak is over half a perfect crystal's. Glassy ones have 0.15 to 0.4 of it, and some lie between.", "The hybrid's gaps of these glasses can miss those of real films by about 2 eV either way. Silica's is 9.9 eV against a measured 8.9 (Afanas'ev and Stesmans, 2000), and MgO's barriers on GaN are 2.3 eV for holes and 0.1 for electrons, against a measured 1.2 and 2.8 (Supardan and colleagues, 2019)."], "against_photoemission": "This very pair wasn't compared. In the check's HfO₂ on GaN, the barrier for holes is 0.31 eV above the median of 2 series of measurements (whose values span 1.3 eV). Nitrogen moves the valence edge, and this design may miss by another amount.", "quench_ps": 13.8, "partly_crystallised": false, "strongest_bragg_peak_of_the_cations": 0.39, "barriers_ev": {"electrons": 1.252, "holes": 0.175}, "r2scan_gap_at_one_k_point_ev": 2.22, "largest_force_left_ev_angstrom": 0.109, "structure_from_learned_potential": {"lattice_angstrom": [[9.567, 5.524, 0.0], [-9.567, 5.524, 0.0], [0.0, 0.0, 45.692]], "sites_fractional": [["Ga", 0.003, 0.5004, 0.6131], ["Ga", 0.1661, 0.8315, 0.6115], ["Ga", 0.0037, 0.0019, 0.6149], ["Ga", 0.1693, 0.3329, 0.6135], ["Ga", 0.335, 0.6711, 0.616], ["Ga", 0.3338, 0.1665, 0.6118], ["Ga", 0.5021, 0.5027, 0.6133], ["Ga", 0.6717, 0.8366, 0.6148], ["Ga", 0.5013, 0.9996, 0.6114], ["Ga", 0.6696, 0.3346, 0.6133], ["Ga", 0.8352, 0.6671, 0.6141], ["Ga", 0.8362, 0.1675, 0.6137], ["N", 0.1676, 0.6658, 0.5991], ["N", 0.3338, 0.9986, 0.5988], ["N", 0.1663, 0.1661, 0.5994], ["N", 0.3358, 0.5039, 0.6005], ["N", 0.5037, 0.8326, 0.6002], ["N", 0.5046, 0.3364, 0.5994], ["N", 0.6705, 0.6694, 0.6002], ["N", 0.8372, 0.0017, 0.6002], ["N", 0.6691, 0.1684, 0.5999], ["N", 0.8355, 0.5012, 0.6004], ["N", 0.9993, 0.8338, 0.6], ["N", 0.0008, 0.3332, 0.5998], ["Ga", 0.1672, 0.6662, 0.5569], ["Ga", 0.3333, 0.9999, 0.5564], ["Ga", 0.1659, 0.1664, 0.557], ["Ga", 0.3337, 0.5009, 0.5576], ["Ga", 0.5003, 0.8321, 0.5574], ["Ga", 0.501, 0.3342, 0.5569], ["Ga", 0.6672, 0.6672, 0.5574], ["Ga", 0.8338, 1.0, 0.5574], ["Ga", 0.6675, 0.1672, 0.5569], ["Ga", 0.8338, 0.5004, 0.5572], ["Ga", 0.9995, 0.8336, 0.5571], ["Ga", 0.0001, 0.3331, 0.5571], ["N", 0.0, 0.5, 0.5432], ["N", 0.1667, 0.8333, 0.5432], ["N", 0.0, 0.0, 0.5432], ["N", 0.1667, 0.3333, 0.5432], ["N", 0.3333, 0.6667, 0.5432], ["N", 0.3333, 0.1667, 0.5432], ["N", 0.5, 0.5, 0.5432], ["N", 0.6667, 0.8333, 0.5432], ["N", 0.5, 0.0, 0.5432], ["N", 0.6667, 0.3333, 0.5432], ["N", 0.8333, 0.6667, 0.5432], ["N", 0.8333, 0.1667, 0.5432], ["Ga", 0.0, 0.5, 0.5004], ["Ga", 0.1667, 0.8333, 0.5004], ["Ga", 0.0, 0.0, 0.5004], ["Ga", 0.1667, 0.3333, 0.5004], ["Ga", 0.3333, 0.6667, 0.5004], ["Ga", 0.3333, 0.1667, 0.5004], ["Ga", 0.5, 0.5, 0.5004], ["Ga", 0.6667, 0.8333, 0.5004], ["Ga", 0.5, 0.0, 0.5004], ["Ga", 0.6667, 0.3333, 0.5004], ["Ga", 0.8333, 0.6667, 0.5004], ["Ga", 0.8333, 0.1667, 0.5004], ["N", 0.1667, 0.6667, 0.4864], ["N", 0.3333, 1.0, 0.4864], ["N", 0.1667, 0.1667, 0.4864], ["N", 0.3333, 0.5, 0.4864], ["N", 0.5, 0.8333, 0.4864], ["N", 0.5, 0.3333, 0.4864], ["N", 0.6667, 0.6667, 0.4864], ["N", 0.8333, 1.0, 0.4864], ["N", 0.6667, 0.1667, 0.4864], ["N", 0.8333, 0.5, 0.4864], ["N", 0.0, 0.8333, 0.4864], ["N", 1.0, 0.3333, 0.4864], ["Ga", 0.1667, 0.6667, 0.4435], ["Ga", 0.3333, 1.0, 0.4435], ["Ga", 0.1667, 0.1667, 0.4435], ["Ga", 0.3333, 0.5, 0.4435], ["Ga", 0.5, 0.8333, 0.4435], ["Ga", 0.5, 0.3333, 0.4435], ["Ga", 0.6667, 0.6667, 0.4435], ["Ga", 0.8333, 1.0, 0.4435], ["Ga", 0.6667, 0.1667, 0.4435], ["Ga", 0.8333, 0.5, 0.4435], ["Ga", 0.0, 0.8333, 0.4435], ["Ga", 1.0, 0.3333, 0.4435], ["N", 0.0, 0.5, 0.4295], ["N", 0.1667, 0.8333, 0.4295], ["N", 0.0, 0.0, 0.4295], ["N", 0.1667, 0.3333, 0.4295], ["N", 0.3333, 0.6667, 0.4295], ["N", 0.3333, 0.1667, 0.4295], ["N", 0.5, 0.5, 0.4295], ["N", 0.6667, 0.8333, 0.4295], ["N", 0.5, 0.0, 0.4295], ["N", 0.6667, 0.3333, 0.4295], ["N", 0.8333, 0.6667, 0.4295], ["N", 0.8333, 0.1667, 0.4295], ["Ga", 0.0, 0.5, 0.3867], ["Ga", 0.1667, 0.8333, 0.3867], ["Ga", 0.0, 0.0, 0.3867], ["Ga", 0.1667, 0.3333, 0.3867], ["Ga", 0.3333, 0.6667, 0.3867], ["Ga", 0.3333, 0.1667, 0.3867], ["Ga", 0.5, 0.5, 0.3867], ["Ga", 0.6667, 0.8333, 0.3867], ["Ga", 0.5, 0.0, 0.3867], ["Ga", 0.6667, 0.3333, 0.3867], ["Ga", 0.8333, 0.6667, 0.3867], ["Ga", 0.8333, 0.1667, 0.3867], ["N", 0.1667, 0.6667, 0.3727], ["N", 0.3333, 1.0, 0.3727], ["N", 0.1667, 0.1667, 0.3727], ["N", 0.3333, 0.5, 0.3727], ["N", 0.5, 0.8333, 0.3727], ["N", 0.5, 0.3333, 0.3727], ["N", 0.6667, 0.6667, 0.3727], ["N", 0.8333, 1.0, 0.3727], ["N", 0.6667, 0.1667, 0.3727], ["N", 0.8333, 0.5, 0.3727], ["N", 0.0, 0.8333, 0.3727], ["N", 1.0, 0.3333, 0.3727], ["H", 0.3333, 1.0, 0.3504], ["H", 0.1667, 0.1667, 0.3504], ["H", 0.3333, 0.5, 0.3504], ["H", 0.5, 0.8333, 0.3504], ["H", 0.6667, 0.6667, 0.3504], ["H", 0.6667, 0.1667, 0.3504], ["H", 0.8333, 0.5, 0.3504], ["H", 0.0, 0.8333, 0.3504], ["H", 1.0, 0.3333, 0.3504], ["Ga", 0.9941, 0.4958, 0.0001], ["Ga", 0.16, 0.8259, 0.0034], ["Ga", 0.9996, 0.999, 0.0025], ["Ga", 0.1603, 0.3317, 0.9987], ["Ga", 0.327, 0.6631, 0.9989], ["Ga", 0.3316, 0.1717, 0.0007], ["Ga", 0.4954, 0.4967, 0.999], ["Ga", 0.6644, 0.832, 0.0015], ["Ga", 0.4977, 0.9987, 0.0007], ["Ga", 0.6599, 0.3292, 0.9978], ["Ga", 0.8282, 0.6623, 0.0012], ["Ga", 0.8275, 0.1643, 0.999], ["N", 0.1622, 0.66, 0.015], ["N", 0.3291, 0.9999, 0.0137], ["N", 0.1653, 0.1693, 0.0143], ["N", 0.3298, 0.4977, 0.0129], ["N", 0.4947, 0.8297, 0.0132], ["N", 0.4992, 0.3348, 0.0138], ["N", 0.6607, 0.6631, 0.0141], ["N", 0.8301, 0.9995, 0.0146], ["N", 0.6628, 0.166, 0.0139], ["N", 0.827, 0.4944, 0.0142], ["N", 0.9945, 0.829, 0.015], ["N", 0.9943, 0.3295, 0.0137], ["Ga", 0.1662, 0.6649, 0.0573], ["Ga", 0.3334, 0.0007, 0.0569], ["Ga", 0.1671, 0.168, 0.057], ["Ga", 0.333, 0.4996, 0.0561], ["Ga", 0.4989, 0.8326, 0.0566], ["Ga", 0.501, 0.3342, 0.0566], ["Ga", 0.6656, 0.6657, 0.0569], ["Ga", 0.8328, 0.0006, 0.0571], ["Ga", 0.6669, 0.1674, 0.0565], ["Ga", 0.8324, 0.4986, 0.0567], ["Ga", 0.9989, 0.8325, 0.0576], ["Ga", 0.9994, 0.3327, 0.0565], ["N", 0.0, 0.5, 0.0708], ["N", 0.1667, 0.8333, 0.0708], ["N", 0.0, 0.0, 0.0708], ["N", 0.1667, 0.3333, 0.0708], ["N", 0.3333, 0.6667, 0.0708], ["N", 0.3333, 0.1667, 0.0708], ["N", 0.5, 0.5, 0.0708], ["N", 0.6667, 0.8333, 0.0708], ["N", 0.5, 0.0, 0.0708], ["N", 0.6667, 0.3333, 0.0708], ["N", 0.8333, 0.6667, 0.0708], ["N", 0.8333, 0.1667, 0.0708], ["Ga", 0.0, 0.5, 0.1137], ["Ga", 0.1667, 0.8333, 0.1137], ["Ga", 0.0, 0.0, 0.1137], ["Ga", 0.1667, 0.3333, 0.1137], ["Ga", 0.3333, 0.6667, 0.1137], ["Ga", 0.3333, 0.1667, 0.1137], ["Ga", 0.5, 0.5, 0.1137], ["Ga", 0.6667, 0.8333, 0.1137], ["Ga", 0.5, 0.0, 0.1137], ["Ga", 0.6667, 0.3333, 0.1137], ["Ga", 0.8333, 0.6667, 0.1137], ["Ga", 0.8333, 0.1667, 0.1137], ["N", 0.1667, 0.6667, 0.1277], ["N", 0.3333, 1.0, 0.1277], ["N", 0.1667, 0.1667, 0.1277], ["N", 0.3333, 0.5, 0.1277], ["N", 0.5, 0.8333, 0.1277], ["N", 0.5, 0.3333, 0.1277], ["N", 0.6667, 0.6667, 0.1277], ["N", 0.8333, 1.0, 0.1277], ["N", 0.6667, 0.1667, 0.1277], ["N", 0.8333, 0.5, 0.1277], ["N", 0.0, 0.8333, 0.1277], ["N", 1.0, 0.3333, 0.1277], ["Ga", 0.1667, 0.6667, 0.1705], ["Ga", 0.3333, 1.0, 0.1705], ["Ga", 0.1667, 0.1667, 0.1705], ["Ga", 0.3333, 0.5, 0.1705], ["Ga", 0.5, 0.8333, 0.1705], ["Ga", 0.5, 0.3333, 0.1705], ["Ga", 0.6667, 0.6667, 0.1705], ["Ga", 0.8333, 1.0, 0.1705], ["Ga", 0.6667, 0.1667, 0.1705], ["Ga", 0.8333, 0.5, 0.1705], ["Ga", 0.0, 0.8333, 0.1705], ["Ga", 1.0, 0.3333, 0.1705], ["N", 0.0, 0.5, 0.1845], ["N", 0.1667, 0.8333, 0.1845], ["N", 0.0, 0.0, 0.1845], ["N", 0.1667, 0.3333, 0.1845], ["N", 0.3333, 0.6667, 0.1845], ["N", 0.3333, 0.1667, 0.1845], ["N", 0.5, 0.5, 0.1845], ["N", 0.6667, 0.8333, 0.1845], ["N", 0.5, 0.0, 0.1845], ["N", 0.6667, 0.3333, 0.1845], ["N", 0.8333, 0.6667, 0.1845], ["N", 0.8333, 0.1667, 0.1845], ["Ga", 0.0, 0.5, 0.2274], ["Ga", 0.1667, 0.8333, 0.2274], ["Ga", 0.0, 0.0, 0.2274], ["Ga", 0.1667, 0.3333, 0.2274], ["Ga", 0.3333, 0.6667, 0.2274], ["Ga", 0.3333, 0.1667, 0.2274], ["Ga", 0.5, 0.5, 0.2274], ["Ga", 0.6667, 0.8333, 0.2274], ["Ga", 0.5, 0.0, 0.2274], ["Ga", 0.6667, 0.3333, 0.2274], ["Ga", 0.8333, 0.6667, 0.2274], ["Ga", 0.8333, 0.1667, 0.2274], ["N", 0.1667, 0.6667, 0.2414], ["N", 0.3333, 1.0, 0.2414], ["N", 0.1667, 0.1667, 0.2414], ["N", 0.3333, 0.5, 0.2414], ["N", 0.5, 0.8333, 0.2414], ["N", 0.5, 0.3333, 0.2414], ["N", 0.6667, 0.6667, 0.2414], ["N", 0.8333, 1.0, 0.2414], ["N", 0.6667, 0.1667, 0.2414], ["N", 0.8333, 0.5, 0.2414], ["N", 0.0, 0.8333, 0.2414], ["N", 1.0, 0.3333, 0.2414], ["H", 0.3333, 1.0, 0.2637], ["H", 0.1667, 0.1667, 0.2637], ["H", 0.3333, 0.5, 0.2637], ["H", 0.5, 0.8333, 0.2637], ["H", 0.6667, 0.6667, 0.2637], ["H", 0.6667, 0.1667, 0.2637], ["H", 0.8333, 0.5, 0.2637], ["H", 0.0, 0.8333, 0.2637], ["H", 1.0, 0.3333, 0.2637], ["Hf", 0.6507, 0.1428, 0.9313], ["Hf", 0.9923, 0.5699, 0.7831], ["O", 0.6835, 0.8312, 0.9607], ["Hf", 0.866, 0.4946, 0.6835], ["N", 0.3503, 0.2901, 0.7096], ["N", 0.8159, 0.1515, 0.957], ["O", 0.8422, 0.6604, 0.6564], ["N", 0.1498, 0.5006, 0.9084], ["O", 0.7996, 0.3085, 0.7048], ["Ta", 0.462, 0.4805, 0.725], ["O", 0.4699, 0.8697, 0.8179], ["O", 0.8542, 0.8483, 0.7017], ["O", 0.621, 0.2268, 0.8151], ["O", 0.3657, 0.7944, 0.715], ["O", 0.2334, 0.9628, 0.8062], ["O", 0.3871, 0.1383, 0.7621], ["Hf", 0.0145, 0.8195, 0.8206], ["O", 0.8172, 0.1457, 0.6544], ["O", 0.4412, 0.4576, 0.7649], ["N", 0.1134, 0.7888, 0.8613], ["Hf", 0.148, 0.5984, 0.8484], ["O", 0.0897, 0.4507, 0.7659], ["O", 0.5607, 0.6899, 0.7139], ["Ta", 0.819, 0.4887, 0.9379], ["Hf", 0.99, 0.3264, 0.9306], ["O", 0.2048, 0.9355, 0.7031], ["O", 0.9511, 0.1437, 0.7206], ["O", 0.4905, 0.6452, 0.9105], ["O", 0.5372, 0.3334, 0.8782], ["N", 0.1535, 0.9767, 0.9112], ["Hf", 0.3195, 0.8471, 0.789], ["O", 0.9977, 0.9905, 0.656], ["Hf", 0.0138, 0.3028, 0.8091], ["O", 0.5278, 0.5097, 0.6538], ["Ta", 0.3228, 0.1148, 0.7231], ["Hf", 0.0198, 0.8393, 0.6819], ["O", 0.6687, 0.0115, 0.8975], ["N", 0.9741, 0.1505, 0.9073], ["O", 0.8562, 0.725, 0.8491], ["N", 0.4814, 0.1388, 0.7007], ["O", 0.6843, 0.8977, 0.8431], ["Hf", 0.8501, 0.0158, 0.6817], ["O", 0.7201, 0.8716, 0.7652], ["O", 0.9275, 0.1909, 0.8438], ["N", 0.9817, 0.4972, 0.9582], ["O", 0.9692, 0.6458, 0.912], ["Ta", 0.268, 0.9438, 0.8788], ["N", 0.6532, 0.3244, 0.9551], ["Hf", 0.5106, 0.8833, 0.8641], ["O", 0.0599, 0.4873, 0.7102], ["Hf", 0.1518, 0.1391, 0.8932], ["O", 0.4656, 0.1326, 0.9149], ["O", 0.9585, 0.4457, 0.8196], ["O", 0.6808, 0.521, 0.9138], ["O", 0.1706, 0.8161, 0.9631], ["Hf", 0.4966, 0.3289, 0.9218], ["O", 0.0016, 0.4949, 0.6544], ["O", 0.994, 0.9853, 0.8655], ["Hf", 0.9462, 0.7884, 0.8866], ["Hf", 0.315, 0.5001, 0.9299], ["Hf", 0.1515, 0.6613, 0.9326], ["O", 0.0042, 0.0025, 0.9627], ["O", 0.348, 0.1832, 0.6507], ["Hf", 0.4781, 0.2144, 0.845], ["O", 0.3811, 0.2837, 0.8153], ["O", 0.2055, 0.4605, 0.8288], ["N", 0.3123, 0.6869, 0.6568], ["N", 0.677, 0.0001, 0.7042], ["N", 0.6277, 0.4924, 0.7055], ["O", 0.4868, 0.4954, 0.9568], ["O", 0.6993, 0.8387, 0.6553], ["O", 0.8162, 0.331, 0.9126], ["O", 0.8022, 0.6352, 0.9611], ["Hf", 0.4949, 0.3185, 0.6754], ["O", 0.1639, 0.3434, 0.6531], ["Hf", 0.1842, 0.4993, 0.6751], ["O", 0.271, 0.1153, 0.8618], ["O", 0.9654, 0.6672, 0.7047], ["Hf", 0.2222, 0.12, 0.7871], ["Hf", 0.6776, 0.6719, 0.6808], ["O", 0.9089, 0.6854, 0.79], ["Hf", 0.6518, 0.14, 0.6811], ["N", 0.4493, 0.023, 0.8595], ["Hf", 0.6799, 0.1906, 0.7789], ["Hf", 0.3312, 0.8645, 0.6763], ["Hf", 0.9235, 0.0286, 0.7606], ["Hf", 0.3578, 0.4456, 0.8051], ["O", 0.1587, 0.8316, 0.6523], ["O", 0.5262, 0.6143, 0.8185], ["O", 0.3002, 0.5043, 0.7124], ["Hf", 0.8587, 0.9994, 0.9404], ["O", 0.0022, 0.9825, 0.798], ["O", 0.3119, 0.3228, 0.9103], ["N", 0.865, 0.171, 0.7763], ["O", 0.8089, 0.8361, 0.9095], ["O", 0.8191, 0.3796, 0.7611], ["O", 0.3436, 0.1808, 0.9599], ["Hf", 0.5869, 0.7943, 0.8018], ["Hf", 0.2478, 0.6167, 0.7418], ["O", 0.498, 0.997, 0.6523], ["O", 0.1619, 0.7267, 0.7571], ["Hf", 0.3057, 0.9984, 0.9437], ["O", 0.6796, 0.3349, 0.6559], ["N", 0.1578, 0.6985, 0.812], ["Hf", 0.6499, 0.6698, 0.9335], ["N", 0.4109, 0.7118, 0.7703], ["O", 0.3035, 0.6448, 0.958], ["O", 0.1511, 0.3478, 0.9581], ["O", 0.4926, 0.0079, 0.9599], ["O", 0.5411, 0.0003, 0.7636], ["Hf", 0.9371, 0.3139, 0.736], ["O", 0.3022, 0.848, 0.9116], ["Hf", 0.8446, 0.0363, 0.8704], ["O", 0.1277, 0.0637, 0.7473], ["O", 0.1629, 0.2689, 0.7896], ["O", 0.3346, 0.7085, 0.8641], ["Hf", 0.559, 0.8604, 0.7346]]}, "structure_after_r2scan": {"lattice_angstrom": [[9.567, 5.524, 0.0], [-9.567, 5.524, 0.0], [0.0, 0.0, 45.692]], "sites_fractional": [["Ga", 0.0031, 0.5015, 0.6142], ["Ga", 0.1673, 0.8328, 0.6119], ["Ga", 0.0044, 0.0032, 0.6149], ["Ga", 0.1697, 0.3347, 0.6138], ["Ga", 0.3352, 0.6728, 0.6164], ["Ga", 0.3343, 0.1675, 0.6119], ["Ga", 0.5027, 0.5041, 0.6135], ["Ga", 0.6724, 0.838, 0.6147], ["Ga", 0.5021, 0.0007, 0.6117], ["Ga", 0.6698, 0.3353, 0.6133], ["Ga", 0.836, 0.6684, 0.6142], ["Ga", 0.8368, 0.1682, 0.6139], ["N", 0.1672, 0.6665, 0.5994], ["N", 0.3346, 0.9997, 0.5989], ["N", 0.1669, 0.168, 0.5995], ["N", 0.3364, 0.5054, 0.6006], ["N", 0.5042, 0.8339, 0.6002], ["N", 0.5051, 0.3377, 0.5994], ["N", 0.6714, 0.6706, 0.6002], ["N", 0.838, 0.0029, 0.6001], ["N", 0.6699, 0.1693, 0.5999], ["N", 0.8362, 0.5021, 0.6005], ["N", 0.0004, 0.835, 0.6001], ["N", 0.0011, 0.3347, 0.6001], ["Ga", 0.167, 0.6661, 0.5572], ["Ga", 0.3333, 0.9999, 0.5566], ["Ga", 0.1659, 0.1667, 0.5571], ["Ga", 0.3337, 0.5012, 0.5578], ["Ga", 0.5003, 0.8322, 0.5575], ["Ga", 0.501, 0.3344, 0.557], ["Ga", 0.6674, 0.6674, 0.5575], ["Ga", 0.8339, 0.0001, 0.5575], ["Ga", 0.6675, 0.1673, 0.5571], ["Ga", 0.8341, 0.5006, 0.5574], ["Ga", 0.9996, 0.8337, 0.5573], ["Ga", 0.0001, 0.3335, 0.5574], ["N", 0.0, 0.5, 0.5432], ["N", 0.1667, 0.8333, 0.5432], ["N", 0.0, 0.0, 0.5432], ["N", 0.1667, 0.3333, 0.5432], ["N", 0.3333, 0.6667, 0.5432], ["N", 0.3333, 0.1667, 0.5432], ["N", 0.5, 0.5, 0.5432], ["N", 0.6667, 0.8333, 0.5432], ["N", 0.5, 0.0, 0.5432], ["N", 0.6667, 0.3333, 0.5432], ["N", 0.8333, 0.6667, 0.5432], ["N", 0.8333, 0.1667, 0.5432], ["Ga", 0.0, 0.5, 0.5004], ["Ga", 0.1667, 0.8333, 0.5004], ["Ga", 0.0, 0.0, 0.5004], ["Ga", 0.1667, 0.3333, 0.5004], ["Ga", 0.3333, 0.6667, 0.5004], ["Ga", 0.3333, 0.1667, 0.5004], ["Ga", 0.5, 0.5, 0.5004], ["Ga", 0.6667, 0.8333, 0.5004], ["Ga", 0.5, 0.0, 0.5004], ["Ga", 0.6667, 0.3333, 0.5004], ["Ga", 0.8333, 0.6667, 0.5004], ["Ga", 0.8333, 0.1667, 0.5004], ["N", 0.1667, 0.6667, 0.4864], ["N", 0.3333, 1.0, 0.4864], ["N", 0.1667, 0.1667, 0.4864], ["N", 0.3333, 0.5, 0.4864], ["N", 0.5, 0.8333, 0.4864], ["N", 0.5, 0.3333, 0.4864], ["N", 0.6667, 0.6667, 0.4864], ["N", 0.8333, 1.0, 0.4864], ["N", 0.6667, 0.1667, 0.4864], ["N", 0.8333, 0.5, 0.4864], ["N", 0.0, 0.8333, 0.4864], ["N", 1.0, 0.3333, 0.4864], ["Ga", 0.1667, 0.6667, 0.4435], ["Ga", 0.3333, 1.0, 0.4435], ["Ga", 0.1667, 0.1667, 0.4435], ["Ga", 0.3333, 0.5, 0.4435], ["Ga", 0.5, 0.8333, 0.4435], ["Ga", 0.5, 0.3333, 0.4435], ["Ga", 0.6667, 0.6667, 0.4435], ["Ga", 0.8333, 1.0, 0.4435], ["Ga", 0.6667, 0.1667, 0.4435], ["Ga", 0.8333, 0.5, 0.4435], ["Ga", 0.0, 0.8333, 0.4435], ["Ga", 1.0, 0.3333, 0.4435], ["N", 0.0, 0.5, 0.4295], ["N", 0.1667, 0.8333, 0.4295], ["N", 0.0, 0.0, 0.4295], ["N", 0.1667, 0.3333, 0.4295], ["N", 0.3333, 0.6667, 0.4295], ["N", 0.3333, 0.1667, 0.4295], ["N", 0.5, 0.5, 0.4295], ["N", 0.6667, 0.8333, 0.4295], ["N", 0.5, 0.0, 0.4295], ["N", 0.6667, 0.3333, 0.4295], ["N", 0.8333, 0.6667, 0.4295], ["N", 0.8333, 0.1667, 0.4295], ["Ga", 0.0, 0.5, 0.3867], ["Ga", 0.1667, 0.8333, 0.3867], ["Ga", 0.0, 0.0, 0.3867], ["Ga", 0.1667, 0.3333, 0.3867], ["Ga", 0.3333, 0.6667, 0.3867], ["Ga", 0.3333, 0.1667, 0.3867], ["Ga", 0.5, 0.5, 0.3867], ["Ga", 0.6667, 0.8333, 0.3867], ["Ga", 0.5, 0.0, 0.3867], ["Ga", 0.6667, 0.3333, 0.3867], ["Ga", 0.8333, 0.6667, 0.3867], ["Ga", 0.8333, 0.1667, 0.3867], ["N", 0.1667, 0.6667, 0.3727], ["N", 0.3333, 1.0, 0.3727], ["N", 0.1667, 0.1667, 0.3727], ["N", 0.3333, 0.5, 0.3727], ["N", 0.5, 0.8333, 0.3727], ["N", 0.5, 0.3333, 0.3727], ["N", 0.6667, 0.6667, 0.3727], ["N", 0.8333, 1.0, 0.3727], ["N", 0.6667, 0.1667, 0.3727], ["N", 0.8333, 0.5, 0.3727], ["N", 0.0, 0.8333, 0.3727], ["N", 1.0, 0.3333, 0.3727], ["H", 0.3333, 1.0, 0.3504], ["H", 0.1667, 0.1667, 0.3504], ["H", 0.3333, 0.5, 0.3504], ["H", 0.5, 0.8333, 0.3504], ["H", 0.6667, 0.6667, 0.3504], ["H", 0.6667, 0.1667, 0.3504], ["H", 0.8333, 0.5, 0.3504], ["H", 0.0, 0.8333, 0.3504], ["H", 1.0, 0.3333, 0.3504], ["Ga", 0.9966, 0.4965, 0.9999], ["Ga", 0.1621, 0.8264, 0.0035], ["Ga", 0.0019, 0.9997, 0.0027], ["Ga", 0.1627, 0.3325, 0.9986], ["Ga", 0.3293, 0.6633, 0.9989], ["Ga", 0.3339, 0.173, 0.0008], ["Ga", 0.4978, 0.4978, 0.9992], ["Ga", 0.6672, 0.8326, 0.0014], ["Ga", 0.5008, 0.9995, 0.0008], ["Ga", 0.6623, 0.3296, 0.9977], ["Ga", 0.8303, 0.6624, 0.0014], ["Ga", 0.8301, 0.1645, 0.9986], ["N", 0.1647, 0.6608, 0.015], ["N", 0.3315, 0.0007, 0.0137], ["N", 0.1676, 0.1704, 0.0144], ["N", 0.3318, 0.4981, 0.0131], ["N", 0.4972, 0.8301, 0.0132], ["N", 0.5016, 0.3356, 0.0139], ["N", 0.663, 0.6637, 0.0142], ["N", 0.8323, 0.9999, 0.0147], ["N", 0.6656, 0.1667, 0.0139], ["N", 0.8293, 0.4948, 0.0143], ["N", 0.9965, 0.8293, 0.0151], ["N", 0.9968, 0.33, 0.0137], ["Ga", 0.1663, 0.6648, 0.0572], ["Ga", 0.3336, 0.0009, 0.0568], ["Ga", 0.1673, 0.1683, 0.0569], ["Ga", 0.333, 0.4995, 0.0561], ["Ga", 0.4991, 0.8325, 0.0565], ["Ga", 0.5012, 0.3343, 0.0566], ["Ga", 0.6657, 0.6658, 0.0568], ["Ga", 0.8328, 0.0007, 0.057], ["Ga", 0.6673, 0.1677, 0.0564], ["Ga", 0.8325, 0.4985, 0.0566], ["Ga", 0.9989, 0.8324, 0.0575], ["Ga", 0.9995, 0.3326, 0.0563], ["N", 0.0, 0.5, 0.0708], ["N", 0.1667, 0.8333, 0.0708], ["N", 0.0, 0.0, 0.0708], ["N", 0.1667, 0.3333, 0.0708], ["N", 0.3333, 0.6667, 0.0708], ["N", 0.3333, 0.1667, 0.0708], ["N", 0.5, 0.5, 0.0708], ["N", 0.6667, 0.8333, 0.0708], ["N", 0.5, 0.0, 0.0708], ["N", 0.6667, 0.3333, 0.0708], ["N", 0.8333, 0.6667, 0.0708], ["N", 0.8333, 0.1667, 0.0708], ["Ga", 0.0, 0.5, 0.1137], ["Ga", 0.1667, 0.8333, 0.1137], ["Ga", 0.0, 0.0, 0.1137], ["Ga", 0.1667, 0.3333, 0.1137], ["Ga", 0.3333, 0.6667, 0.1137], ["Ga", 0.3333, 0.1667, 0.1137], ["Ga", 0.5, 0.5, 0.1137], ["Ga", 0.6667, 0.8333, 0.1137], ["Ga", 0.5, 0.0, 0.1137], ["Ga", 0.6667, 0.3333, 0.1137], ["Ga", 0.8333, 0.6667, 0.1137], ["Ga", 0.8333, 0.1667, 0.1137], ["N", 0.1667, 0.6667, 0.1277], ["N", 0.3333, 1.0, 0.1277], ["N", 0.1667, 0.1667, 0.1277], ["N", 0.3333, 0.5, 0.1277], ["N", 0.5, 0.8333, 0.1277], ["N", 0.5, 0.3333, 0.1277], ["N", 0.6667, 0.6667, 0.1277], ["N", 0.8333, 1.0, 0.1277], ["N", 0.6667, 0.1667, 0.1277], ["N", 0.8333, 0.5, 0.1277], ["N", 0.0, 0.8333, 0.1277], ["N", 1.0, 0.3333, 0.1277], ["Ga", 0.1667, 0.6667, 0.1705], ["Ga", 0.3333, 1.0, 0.1705], ["Ga", 0.1667, 0.1667, 0.1705], ["Ga", 0.3333, 0.5, 0.1705], ["Ga", 0.5, 0.8333, 0.1705], ["Ga", 0.5, 0.3333, 0.1705], ["Ga", 0.6667, 0.6667, 0.1705], ["Ga", 0.8333, 1.0, 0.1705], ["Ga", 0.6667, 0.1667, 0.1705], ["Ga", 0.8333, 0.5, 0.1705], ["Ga", 0.0, 0.8333, 0.1705], ["Ga", 1.0, 0.3333, 0.1705], ["N", 0.0, 0.5, 0.1845], ["N", 0.1667, 0.8333, 0.1845], ["N", 0.0, 0.0, 0.1845], ["N", 0.1667, 0.3333, 0.1845], ["N", 0.3333, 0.6667, 0.1845], ["N", 0.3333, 0.1667, 0.1845], ["N", 0.5, 0.5, 0.1845], ["N", 0.6667, 0.8333, 0.1845], ["N", 0.5, 0.0, 0.1845], ["N", 0.6667, 0.3333, 0.1845], ["N", 0.8333, 0.6667, 0.1845], ["N", 0.8333, 0.1667, 0.1845], ["Ga", 0.0, 0.5, 0.2274], ["Ga", 0.1667, 0.8333, 0.2274], ["Ga", 0.0, 0.0, 0.2274], ["Ga", 0.1667, 0.3333, 0.2274], ["Ga", 0.3333, 0.6667, 0.2274], ["Ga", 0.3333, 0.1667, 0.2274], ["Ga", 0.5, 0.5, 0.2274], ["Ga", 0.6667, 0.8333, 0.2274], ["Ga", 0.5, 0.0, 0.2274], ["Ga", 0.6667, 0.3333, 0.2274], ["Ga", 0.8333, 0.6667, 0.2274], ["Ga", 0.8333, 0.1667, 0.2274], ["N", 0.1667, 0.6667, 0.2414], ["N", 0.3333, 1.0, 0.2414], ["N", 0.1667, 0.1667, 0.2414], ["N", 0.3333, 0.5, 0.2414], ["N", 0.5, 0.8333, 0.2414], ["N", 0.5, 0.3333, 0.2414], ["N", 0.6667, 0.6667, 0.2414], ["N", 0.8333, 1.0, 0.2414], ["N", 0.6667, 0.1667, 0.2414], ["N", 0.8333, 0.5, 0.2414], ["N", 0.0, 0.8333, 0.2414], ["N", 1.0, 0.3333, 0.2414], ["H", 0.3333, 1.0, 0.2637], ["H", 0.1667, 0.1667, 0.2637], ["H", 0.3333, 0.5, 0.2637], ["H", 0.5, 0.8333, 0.2637], ["H", 0.6667, 0.6667, 0.2637], ["H", 0.6667, 0.1667, 0.2637], ["H", 0.8333, 0.5, 0.2637], ["H", 0.0, 0.8333, 0.2637], ["H", 1.0, 0.3333, 0.2637], ["Hf", 0.6558, 0.1407, 0.9311], ["Hf", 0.0049, 0.5761, 0.7841], ["O", 0.6912, 0.8322, 0.9609], ["Hf", 0.8608, 0.4981, 0.6841], ["N", 0.3579, 0.2951, 0.7097], ["N", 0.8217, 0.1515, 0.9568], ["O", 0.8456, 0.6645, 0.6562], ["N", 0.1564, 0.5025, 0.9084], ["O", 0.8064, 0.3135, 0.705], ["Ta", 0.4728, 0.4856, 0.7254], ["O", 0.4804, 0.8706, 0.8182], ["O", 0.8597, 0.8531, 0.7012], ["O", 0.6346, 0.2271, 0.816], ["O", 0.3735, 0.7993, 0.7153], ["O", 0.2467, 0.9687, 0.8068], ["O", 0.3964, 0.1408, 0.762], ["Hf", 0.0265, 0.8244, 0.8214], ["O", 0.8215, 0.1484, 0.6544], ["O", 0.4578, 0.4602, 0.7652], ["N", 0.1243, 0.7921, 0.862], ["Hf", 0.1586, 0.6016, 0.849], ["O", 0.0993, 0.4543, 0.7665], ["O", 0.5713, 0.695, 0.7146], ["Ta", 0.8248, 0.4887, 0.938], ["Hf", 0.9965, 0.3266, 0.9299], ["O", 0.2089, 0.9384, 0.7034], ["O", 0.9604, 0.1498, 0.7206], ["O", 0.4975, 0.6468, 0.9107], ["O", 0.5487, 0.3323, 0.8787], ["N", 0.1605, 0.9778, 0.9115], ["Hf", 0.33, 0.851, 0.7896], ["O", 0.0018, 0.994, 0.6557], ["Hf", 0.0299, 0.3113, 0.8091], ["O", 0.5305, 0.5126, 0.6537], ["Ta", 0.3274, 0.1185, 0.7234], ["Hf", 0.0253, 0.8429, 0.682], ["O", 0.6788, 0.0143, 0.8974], ["N", 0.9824, 0.1508, 0.9074], ["O", 0.8677, 0.7278, 0.8495], ["N", 0.4842, 0.1387, 0.7003], ["O", 0.6976, 0.9033, 0.8426], ["Hf", 0.8597, 0.0243, 0.6824], ["O", 0.7308, 0.8784, 0.765], ["O", 0.9454, 0.1968, 0.8437], ["N", 0.9874, 0.4987, 0.9584], ["O", 0.9759, 0.6445, 0.9122], ["Ta", 0.2796, 0.9461, 0.8795], ["N", 0.658, 0.3245, 0.9553], ["Hf", 0.5227, 0.8853, 0.8639], ["O", 0.0714, 0.4932, 0.7116], ["Hf", 0.1612, 0.1404, 0.8933], ["O", 0.4699, 0.1318, 0.9155], ["O", 0.9719, 0.4511, 0.8206], ["O", 0.6868, 0.522, 0.9142], ["O", 0.1757, 0.8167, 0.9635], ["Hf", 0.5035, 0.3296, 0.9218], ["O", 0.0008, 0.4979, 0.6553], ["O", 0.0044, 0.9876, 0.8655], ["Hf", 0.9553, 0.7896, 0.8872], ["Hf", 0.3224, 0.5017, 0.9297], ["Hf", 0.1584, 0.6635, 0.9326], ["O", 0.0106, 0.0044, 0.9632], ["O", 0.3484, 0.1846, 0.6506], ["Hf", 0.4893, 0.2158, 0.8453], ["O", 0.3927, 0.2863, 0.8157], ["O", 0.2212, 0.4681, 0.8287], ["N", 0.3157, 0.6914, 0.6572], ["N", 0.6843, 0.0047, 0.704], ["N", 0.6377, 0.4966, 0.7046], ["O", 0.4925, 0.4993, 0.9573], ["O", 0.7017, 0.8415, 0.6549], ["O", 0.8213, 0.3308, 0.913], ["O", 0.8074, 0.635, 0.9614], ["Hf", 0.4952, 0.3213, 0.6751], ["O", 0.1655, 0.3484, 0.6534], ["Hf", 0.1885, 0.5041, 0.6757], ["O", 0.2827, 0.1174, 0.8624], ["O", 0.9691, 0.6707, 0.7047], ["Hf", 0.2335, 0.124, 0.7874], ["Hf", 0.6825, 0.6799, 0.6806], ["O", 0.9207, 0.6903, 0.7909], ["Hf", 0.6569, 0.1449, 0.6813], ["N", 0.4605, 0.025, 0.8603], ["Hf", 0.6903, 0.195, 0.7793], ["Hf", 0.338, 0.8717, 0.6771], ["Hf", 0.9336, 0.0335, 0.7611], ["Hf", 0.3727, 0.4501, 0.8053], ["O", 0.1649, 0.837, 0.6524], ["O", 0.5395, 0.6187, 0.8187], ["O", 0.3126, 0.5107, 0.712], ["Hf", 0.8666, 0.9996, 0.9402], ["O", 0.0144, 0.9874, 0.7979], ["O", 0.3207, 0.3257, 0.9105], ["N", 0.8756, 0.1756, 0.7766], ["O", 0.8169, 0.8358, 0.9099], ["O", 0.8289, 0.3845, 0.7616], ["O", 0.3482, 0.1821, 0.9603], ["Hf", 0.5983, 0.7973, 0.8017], ["Hf", 0.2568, 0.6199, 0.742], ["O", 0.5024, 0.0006, 0.6523], ["O", 0.1738, 0.7317, 0.7579], ["Hf", 0.3116, 0.9997, 0.9444], ["O", 0.6799, 0.3358, 0.6556], ["N", 0.1684, 0.7038, 0.8128], ["Hf", 0.6567, 0.6712, 0.9336], ["N", 0.4225, 0.7127, 0.7703], ["O", 0.3082, 0.6447, 0.9583], ["O", 0.1557, 0.3485, 0.9581], ["O", 0.4994, 0.0091, 0.9603], ["O", 0.5511, 0.0038, 0.7643], ["Hf", 0.9453, 0.3197, 0.7362], ["O", 0.3104, 0.8505, 0.9129], ["Hf", 0.8565, 0.0411, 0.8697], ["O", 0.1383, 0.0697, 0.7473], ["O", 0.1771, 0.275, 0.7896], ["O", 0.3453, 0.7122, 0.8649], ["Hf", 0.5679, 0.8665, 0.7348]]}, "definitions": "The barrier for holes is the channel's valence edge less the insulator's, and that for electrons is the insulator's conduction edge less the channel's. By our own rule, the glass's valence edge passes over one filled level for every 20 anions, which in oxides usually puts it 0.2 to 0.7 eV under the highest, and with nitrogen can put it further. Its conduction edge passes over up to as many empty levels that are spread over fewer than ten atoms.", "run_times": ["r²SCAN and HSE06 on the channel's crystal (4 atoms): 11 s on 16 vCPUs (Intel Xeon).", "melt, quench and vibrations of the glass with PET-MAD, 6 runs (100 atoms): 793 to 1,960 s each on 4 vCPUs (AMD EPYC, Intel Xeon).", "r²SCAN relaxation of the glass in the DFT code, 6 runs (100 atoms): 188 to 767 s each on 16 vCPUs (AMD EPYC).", "levels of the glass in the DFT code, once with HSE06 and twice with dielectric-dependent PBE0, 6 runs (100 atoms): 461 to 611 s each on 16 vCPUs (AMD EPYC, Intel Xeon).", "melt and quench of the insulator on the channel with PET-MAD, 10 runs (285 atoms): 1,382 to 2,655 s each on 16 vCPUs (AMD EPYC).", "r²SCAN relaxation of the stack in the DFT code, 10 runs (375 atoms): 460 to 937 s each on 16 vCPUs (AMD EPYC, Intel Xeon)."]}